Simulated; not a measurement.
{"formula": "La8Sn5As", "space_group": "I-4", "property": "relaxed structure and formation energy", "method": {"name": "r²SCAN", "program": "dft", "known_error": "On alloys and other crystals with few anions or none in our tests, it missed measured formation enthalpies by 0.05 eV per atom and volumes by 1.5% on average. Its competing phases and elements may have used any of our builds. Put on one zero, their energies agreed within 0.13 meV per atom in nine of ten, but about one magnetic run in fifty ended in another state."}, "notes": ["A learned potential took the relaxation's first steps, and DFT finished it. No distortion of lower symmetry was looked for, except any that an order of spins or orbitals brings, so the crystal may be unstable against one.", "The values with spin–orbit coupling rest on a further run, with no atom moved. All the others leave it out.", "The hull is built from a list of measured and predicted phases of these elements, in the same method. Most of those were relaxed by a learned potential and then loosely by DFT, which in a few left the potential's cell as it was.", "The states at the Fermi level are averaged over about 0.1 eV.", "A label such as La1 counts that element's sites, in the structure's order.", "Our list of phases has no other structure of this formula, so none was compared.", "r²SCAN puts grey tin, the reference for Sn, about 0.1 eV per atom too far below white tin, the metal (against the real difference in Mehl et al., arXiv:2010.07168). So a metal's formation energy can be about 0.1 eV too high for each Sn atom, as our fit to measured intermetallics also finds, with a wide scatter. That changes its energy above the hull only where elemental Sn is a competing phase."], "values": {"formation_energy_eV_per_atom": -1.017, "energy_above_hull_meV_per_atom": 25, "cohesive_energy_eV_per_atom": 4.63, "band_gap_eV": 0.0, "states_at_fermi_level_per_eV_per_atom": 0.84, "unenhanced_sommerfeld_coefficient_mJ_per_K2_per_mol_of_atoms": 1.98, "density_g_per_cm3": 6.38, "volume_Å3_per_atom": 33.07, "magnetic_order": "none", "formation_energy_with_spin_orbit_eV_per_atom": -1.021, "band_gap_with_spin_orbit_eV": 0.0, "states_at_fermi_level_with_spin_orbit_per_eV_per_atom": 0.84, "dimensions_of_bonding": 3, "is_polar": false, "nearest_neighbours_Å": {"La–As": 3.13, "La–Sn": 3.23}, "neighbours": {"La1": "5 Sn at 3.24 to 3.53 Å, 1 As at 3.52 Å and 3 La (1 at 3.72, 1 at 3.75 and 1 at 3.78 Å)", "La2": "1 As at 3.13 Å, 5 Sn at 3.23 to 3.59 Å and 3 La (1 at 3.72, 1 at 3.78 and 1 at 3.94 Å)", "Sn1": "8 La (4 at 3.24 and 4 at 3.56 Å)", "Sn2": "8 La at 3.23 to 3.59 Å", "As": "8 La (4 at 3.13 and 4 at 3.52 Å)"}, "lowest_mixture_of_other_formulas": [{"formula": "La4Sn3", "space_group": "I-43d", "share_of_atoms": 0.667, "formation_energy_eV_per_atom": -0.931, "structure_is_by_analogy": true}, {"formula": "La5Sn3", "space_group": "P6_3/mcm", "share_of_atoms": 0.191, "formation_energy_eV_per_atom": -0.832, "structure_is_from": "the Materials Project"}, {"formula": "LaAs", "space_group": "Fm-3m", "share_of_atoms": 0.143, "formation_energy_eV_per_atom": -1.838, "structure_is_from": "the Materials Project"}], "energy_above_that_mixture_meV_per_atom": 25}, "structure": {"cell": {"a": 9.729, "c": 9.782}, "sites": [["La", "8g", 0.0702, 0.3207, 0.9449], ["La", "8g", 0.0687, 0.1907, 0.3028], ["Sn", "2a", 0, 0, 0], ["Sn", "8g", 0.1237, 0.2488, 0.6253], ["As", "2c", 0, 0.5, 0.25]], "relaxed_in": "r²SCAN", "before_relaxation": {"source": "a guess, made by putting other elements into a known structure and scaling its cell", "space_group": "I-4", "cell": {"a": 9.713, "c": 9.698}, "sites": [["La", "8g", 0.0703, 0.3204, 0.9448], ["La", "8g", 0.0716, 0.1797, 0.3041], ["Sn", "2a", 0, 0, 0], ["Sn", "8g", 0.1253, 0.2493, 0.6247], ["As", "2c", 0, 0.5, 0.25]]}}, "notes_on_the_results": {"notes": ["The formation energy is relative to double hcp La, grey Sn and black As (not its usual form).", "No lower state came from starting with parallel spins."]}, "run_times": {"relaxation_and_ground_state": ["The learned potential PET-MAD, first guess at the structure, which DFT may not use (14 atoms): 14 s on 4 vCPUs (AMD EPYC).", "r²SCAN single point, 2 runs (14 atoms): 23 s (72 k-points, light settings) and 35 s (3×3×3 k-mesh, spin-polarised) on 4 vCPUs (AMD EPYC).", "r²SCAN single point, 3 runs (14 atoms): from 18 s to 22 s (both of those: 72 k-points, spin-polarised, light settings) on 16 vCPUs (AMD EPYC), summing to 60 s.", "r²SCAN relaxation (14 atoms, 96 k-points, 5 steps): 23 s on 16 vCPUs (AMD EPYC).", "r²SCAN single point with band energies (14 atoms, 96 k-points, bands at 89 k-points): 32 s on 16 vCPUs (AMD EPYC).", "r²SCAN single point with density of states (14 atoms, 45 k-points, 360-point k-mesh for the density of states): 13 s on 16 vCPUs (AMD EPYC).", "r²SCAN+SOC single point with density of states (14 atoms, 45 k-points, 360-point k-mesh for the density of states): 79 s on 16 vCPUs (AMD EPYC).", "Together these used 60 vCPU-minutes."]}}